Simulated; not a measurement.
{"formula": "MoTe2", "space_group": "P-6m2", "property": "point defect", "of": {"defect": "interstitial H"}, "method": {"name": "r²SCAN+rVV10 supercell at one k-point, searched from several starting structures in PBEsol, corrected for its size, and set against HSE06's band edges", "program": "VASP 6.6.1, with our DFT code for the band edges and the permittivity, and pydefect 0.10.1 for the correction", "known_error": "This sort of defect wasn't checked systematically, but donors' levels deeper than 0.1 eV were 0.4 eV from measured ones on average, and anion vacancies' 0.6 eV; formation energies were 0.5 eV off for Schottky and Frenkel pairs, nearly all in halides, and a like calculation of neutral oxygen vacancies was 0.8 eV off."}, "notes": ["Charges from +1 to −1 were calculated, in a supercell of 81 atoms whose images lie 10.6 Å apart. There, at one mean-value k-point, away from Γ, VASP relaxed 13 defect structures with PBEsol, and then, with r²SCAN+rVV10, the best at each charge that the defect held. A relaxation stops, often at its first step in the second functional, once it is predicted to gain under 4 meV more in the first or 8 meV in the second, and that gain is counted. One that runs out of steps may have up to 50 meV left. The size correction (after Kumagai and Oba) uses a static permittivity of 7.2 to 19.6 by axis.", "H₂ is taken as no richer than at 1000 K and 1 bar, and all else is at 0 K.", "The remaining notes are on the crystal's structure and ground state.", "Without spin–orbit coupling, a narrow gap in r²SCAN+rVV10 of a compound of Sb, Te, Hg or Tl can be too wide as well as too narrow."], "caution": "Some of these results are doubtful; see the notes after them.", "structure": {"cell": {"a": 3.54, "c": 22.015}, "sites": [["Mo", "1a", 0, 0, 0], ["Mo", "2h", "1/3", "2/3", 0.3222], ["Te", "2g", 0, 0, 0.2406], ["Te", "2g", 0, 0, 0.4037], ["Te", "2h", "1/3", "2/3", 0.0815]], "relaxed_in": "r²SCAN+rVV10", "starting_structure": "a calculated one from the Alexandria database"}, "values": {"host_band_gap_eV": 1.28, "stable_charges": [1, 0, -1], "transition_levels": [{"charges": "+1/0", "above_valence_band_eV": 0.99, "below_conduction_band_eV": 0.28}, {"charges": "0/-1", "above_valence_band_eV": 1.27, "below_conduction_band_eV": 0.0}], "formation_energy_with_fermi_level_at_valence_band_top_eV": {"+1": 0.49, "0": 1.49, "-1": 2.76}, "formation_energy_with_fermi_level_in_mid_gap_eV": 1.13, "growth_for_these_energies": {"favours_the_defect": "most", "chemical_potentials_from_elements_at_0_K_eV": {"H": -0.71}, "in_equilibrium_with": ["H₂ gas at 1000 K and 1 bar"]}, "unpaired_electrons": {"+1": 0, "0": 1, "-1": 0}, "capture_of_a_carrier": {"charge_before": 0, "captures": "hole", "zero_phonon_line_eV": 0.99, "relaxation_energy_eV": 0.07, "mean_phonon_energy_meV": null, "huang_rhys_factor": null, "classical_barrier_to_nonradiative_capture_eV": null, "emission_peak_if_radiative_eV": 0.93, "emission_width_at_300_K_eV": 0.14}}, "ground_state": {"method": "r²SCAN+rVV10", "program": "our DFT code", "energy_above_hull_meV_per_atom": 11, "magnetic_order": "none"}, "notes_on_the_results": {"notes": ["Aligned by the mean electrostatic potential, HSE06's valence-band top lies 0.21 eV below r²SCAN+rVV10's, and its conduction-band bottom 0.13 eV above r²SCAN+rVV10's, whose gap is 0.94 eV with the supercell's settings. These values leave out spin–orbit coupling, which narrows the ground state's gap by 0.02 eV. Unless it is said below, a deep level stays put while those edges move, so its depth changes by that edge's shift.", "At a charge of +1, it has 3 Mo at 1.98 to 2.02 Å. At a charge of 0, with one unpaired electron and 45% of the atoms' spin on two Mo, it has 3 Mo at 1.96 to 2.02 Å. At a charge of −1, it has 3 Mo at 1.90 to 2.10 Å.", "At a charge of 0 the defect can capture a hole from the valence-band top, which frees 0.99 eV. The atoms then move, by 1.4 amu^½ Å in mass-weighted distance, and give 0.07 eV to phonons, so the emission peaks at 0.93 eV. They relax too little within the cell for the phonons' energy to be told from noise, but by a classical estimate the band is 0.14 eV wide at half its height at 300 K. As it came, that energy is 42 meV, for a Huang–Rhys factor of 1.7, which is only for information. The two states' parabolas cross 3.1 eV up, which is the classical barrier to capture without light. Any error in HSE06's gap passes into these energies. With so little relaxation the barrier can't be told from noise either. In our tests in GaN, this method's emission peaks were 0.15 to 0.9 eV too low.", "The level (0/−1) lies inside r²SCAN's own conduction band, and would leave the gap if it moved with that edge to HSE06's. The level (0/−1) lies so near the conduction-band bottom that the charge −1 may not be stable. Only its likeliest places were calculated, so a lower one may have been missed. Only the nearest neighbours are listed, so longer bonds may be left out.", "The remaining notes are on the crystal's structure and ground state.", "The crystal lies 11 meV per atom above another structure of this formula, a measured one (COD 9009147) in space group P6_3/mmc."]}, "run_times": {"this_property": ["Our DFT code, r²SCAN single point, 2 runs (9 atoms): 6 s (49 k-points) and 12 s (242 k-points) on 4 vCPUs (AMD EPYC).", "Our DFT code, r²SCAN single point with band energies, 3 runs (9 atoms): from 11 s (128 k-points, bands at 4 k-points) to 22 s (162 k-points, bands at 75 k-points) on 4 vCPUs (AMD EPYC), summing to 47 s.", "Our DFT code, HSE06 single point with band energies (9 atoms, 128 k-points, bands at 3 k-points): 1.9 min on 16 vCPUs (AMD EPYC).", "Our DFT code, HSE06 single point (9 atoms, 128 k-points): 57 s on 16 vCPUs (AMD EPYC).", "Our DFT code, r²SCAN DFPT Γ-point phonons, permittivity and Born charges with their ground state (9 atoms, 162 k-points, further k-points of its own for the field's response): 67 s on 16 vCPUs (AMD EPYC).", "pydefect, finite-size charge corrections, 20 runs: 2 to 9 s each on 4 vCPUs, summing to 77 s.", "Its runs, timed or not, include those on the perfect crystal, and any on an element, but not those behind its hull of competing phases."]}}